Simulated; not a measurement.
{"formula": "Fe5NiPt4", "space_group": "Pmmm", "property": "relaxed structure and formation energy", "method": {"name": "r²SCAN", "program": "our DFT code", "known_error": "On magnetic metals in our tests, it missed measured formation enthalpies by 0.08 eV per atom and volumes by 2% on average. Its competing phases and elements may have used any of our builds. Put on one zero, their energies agreed within 0.13 meV per atom in nine of ten, but about one magnetic run in fifty ended in another state."}, "notes": ["A learned potential took the relaxation's first steps, and DFT finished it. No distortion of lower symmetry was looked for, except any that an order of spins or orbitals brings, so the crystal may be unstable against one.", "The values with spin–orbit coupling rest on a further run, with no atom moved and the spins started along c. All the others leave it out. In our tests on six compounds, our DFT code and VASP differed by 0.01 eV per atom on average in the coupling's effect on the formation energy.", "The hull is built from a list of measured and predicted phases of these elements, in the same method. Most of those were relaxed by a learned potential and then loosely by DFT, which in a few left the potential's cell as it was.", "In our tests the cohesive energies of 22 transition metals missed by 0.4 eV per atom on average, and a compound carries its elements' errors in proportion.", "The states at the Fermi level are averaged over about 0.1 eV.", "A label such as Fe1 counts that element's sites, in the structure's order.", "The formation energy is relative to ferromagnetic bcc Fe, ferromagnetic fcc Ni and fcc Pt.", "Our list of phases has no other structure of this formula, so none was compared.", "r²SCAN puts the magnetic metals Cr, Fe and Co too low in energy beside many of their compounds, so one that has been made can seem unstable, most of all where that element is among its competing phases. In our tests, the formation energies of CoSb, Co₂P, Zr₂Co, HfCo₂, FeGe, FeSi and Cr₃Si lay about 0.1 to 0.2 eV per atom above measured ones, but those of Pt's alloys with Cr or Fe (CrPt₃, FePt, FePt₃ and Fe₃Pt) lay about as far below.", "r²SCAN can give a metal moments that are too large, or that the real one lacks, and can choose the wrong order."], "structure": {"cell": {"a": 2.71, "b": 3.673, "c": 13.5}, "sites": [["Fe", "1a", 0, 0, 0], ["Fe", "2q", 0, 0, 0.2059], ["Fe", "2q", 0, 0, 0.4105], ["Ni", "1h", 0.5, 0.5, 0.5], ["Pt", "2t", 0.5, 0.5, 0.1025], ["Pt", "2t", 0.5, 0.5, 0.3085]], "relaxed_in": "r²SCAN", "before_relaxation": {"source": "a calculated one from the Alexandria database", "space_group": "Pmmm", "cell": {"a": 2.711, "b": 3.673, "c": 13.554}, "sites": [["Fe", "1a", 0, 0, 0], ["Fe", "2q", 0, 0, 0.2061], ["Fe", "2q", 0, 0, 0.4114], ["Ni", "1h", 0.5, 0.5, 0.5], ["Pt", "2t", 0.5, 0.5, 0.1029], ["Pt", "2t", 0.5, 0.5, 0.309]]}}, "values": {"formation_energy_eV_per_atom": -0.288, "energy_above_hull_meV_per_atom": 15, "cohesive_energy_eV_per_atom": 5.36, "band_gap_eV": 0.0, "states_at_fermi_level_per_eV_per_atom": 0.6, "unenhanced_sommerfeld_coefficient_mJ_per_K2_per_mol_of_atoms": 1.42, "density_g_per_cm3": 13.82, "volume_Å3_per_atom": 13.44, "magnetic_order": "ferromagnetic", "kind_of_order_is_decided_in_this_method": true, "net_moment_μB_per_formula_unit": 18.0, "formation_energy_with_spin_orbit_eV_per_atom": -0.276, "band_gap_with_spin_orbit_eV": 0.0, "states_at_fermi_level_with_spin_orbit_per_eV_per_atom": 0.6, "dimensions_of_bonding": 3, "is_polar": false, "nearest_neighbours_Å": {"Fe–Fe": 2.42, "Fe–Ni": 2.58, "Ni–Pt": 2.58, "Fe–Pt": 2.67}, "neighbours": {"Fe1": "8 Pt at 2.67 Å and 4 Fe (2 at 2.71 and 2 at 2.78 Å) [cuboctahedron]", "Fe2": "8 Pt (4 at 2.67 and 4 at 2.68 Å) and 4 Fe (2 at 2.71, 1 at 2.76 and 1 at 2.78 Å) [cuboctahedron]", "Fe3": "4 Fe (1 at 2.42, 2 at 2.71 and 1 at 2.76 Å), 4 Ni at 2.58 Å and 4 Pt at 2.67 Å [cuboctahedron]", "Ni": "8 Fe at 2.58 Å, 2 Pt at 2.58 Å and 2 Ni at 2.71 Å [cuboctahedron]", "Pt1": "8 Fe (4 at 2.67 and 4 at 2.68 Å) and 4 Pt (2 at 2.71, 1 at 2.77 and 1 at 2.78 Å) [cuboctahedron]", "Pt2": "1 Ni at 2.58 Å, 8 Fe at 2.67 Å and 3 Pt (2 at 2.71 and 1 at 2.78 Å) [cuboctahedron]"}, "lowest_mixture_of_other_formulas": [{"formula": "FePt", "space_group": "P4/mmm", "share_of_atoms": 0.6, "formation_energy_eV_per_atom": -0.341, "structure_is_from": "the Materials Project"}, {"formula": "Fe2NiPt", "space_group": "P4/mmm", "share_of_atoms": 0.4, "formation_energy_eV_per_atom": -0.246, "structure_is_from": "Alexandria"}], "energy_above_that_mixture_meV_per_atom": 15}, "run_times": {"relaxation_and_ground_state": ["The learned potential PET-OMat, first guess at the structure, which DFT may not use (10 atoms): 11 s on 4 vCPUs (AMD EPYC).", "Our DFT code, r²SCAN single point, 9 runs (10 atoms): from 11 s (70 k-points, spin-polarised) to 26 s (240 k-points, spin-polarised, light settings) on 4 vCPUs (AMD EPYC), summing to 3.2 min.", "Our DFT code, r²SCAN single point, 28 runs (spin-polarised): from 11 s (20 atoms, 120 k-points, light settings) to 37 s (40 atoms, 64 k-points, light settings) on 16 vCPUs, summing to 8.0 min.", "Our DFT code, r²SCAN relaxation, 3 runs (10 atoms, spin-polarised): from 21 s (280 k-points, 5 steps) to 26 s (660 k-points, 4 steps) on 16 vCPUs, summing to 69 s.", "Our DFT code, r²SCAN single point, 4 runs (20 atoms, 120 k-points, spin-polarised, light settings): 24 to 32 s each on 16 vCPUs (AMD EPYC), summing to 1.8 min.", "Our DFT code, r²SCAN relaxation, with its SCF unconverged (20 atoms, 140 k-points, spin-polarised): 3.2 min on 16 vCPUs (AMD EPYC).", "Our DFT code, r²SCAN relaxation (20 atoms, 140 k-points, spin-polarised, 8 steps): 69 min on 16 vCPUs (AMD EPYC).", "Our DFT code, r²SCAN single point with band energies (10 atoms, 660 k-points, bands at 304 k-points, spin-polarised): 30 s on 16 vCPUs (AMD EPYC).", "Our DFT code, r²SCAN single point with density of states (10 atoms, 168 k-points, 1,344-point k-mesh for the density of states, spin-polarised): 22 s on 16 vCPUs (AMD EPYC).", "Our DFT code, r²SCAN+SOC single point with density of states (10 atoms, 168 k-points, 1,344-point k-mesh for the density of states): 78 s on 16 vCPUs (AMD EPYC).", "Together these used 23 vCPU-hours."]}}